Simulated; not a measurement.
{"formula": "HgBeSe2", "space_group": "Pna2_1", "property": "point defect", "of": {"defect": "interstitial Be"}, "method": {"name": "DD-RSH-CAM supercell at one k-point, with the atoms held where r²SCAN left them after a search in PBEsol, and corrected for its size", "program": "VASP 6.6.1, with our DFT code for the band gap and the permittivities, and pydefect 0.10.1 for the correction"}, "notes": ["Charges from +2 to 0 were calculated, in a supercell of 48 atoms whose images lie 9.5 Å apart. There, at one mean-value k-point, away from Γ, VASP relaxed seven defect structures with PBEsol, and then, with r²SCAN, the best at each charge that the defect held. A relaxation stops, often at its first step in the second functional, once it is predicted to gain under 4 meV more in the first or 8 meV in the second, and that gain is counted. One that runs out of steps may have up to 50 meV left. The size correction (after Kumagai and Oba) uses a static permittivity of 13.3 to 14.6 by axis.", "VASP then ran DD-RSH-CAM on four of the defect's structures and on the perfect cell, with the atoms held. Those are the states that were stable in r²SCAN or might become so, and the hybrid hasn't tested any other charge. The valence-band top is the perfect cell's highest level, moved by r²SCAN's step from its k-point to the true top, and the gap of 2.2 eV is DD-RSH-CAM's by our DFT code. These values leave out spin–orbit coupling, which narrows the ground state's gap by 0.10 eV. DD-RSH-CAM's share of exact exchange falls from 100% at short range to 13% at long range, which is the inverse of the crystal's electronic permittivity, and is half way between at 0.4 Å.", "Each charge's spin was chosen at a k-point that splits degenerate levels, and in PBEsol unless another came close there, so a higher one may be the true one. Only its likeliest places were calculated, so a lower one may have been missed. Only the nearest neighbours are listed, so longer bonds may be left out.", "The remaining notes are on the crystal's structure and ground state.", "The gap in r²SCAN is typically 20 to 30% too narrow, by our tests.", "With spin–orbit coupling a gap in r²SCAN is usually too narrow, so it needn't be nearer the real one than the gap without."], "caution": "Some of these results are doubtful; see the notes after them.", "values": {"host_band_gap_eV": 2.24, "stable_charges": [2, 1, 0], "further_charges_may_be_stable": true, "transition_levels": [{"charges": "+2/+1", "above_valence_band_eV": 1.79, "below_conduction_band_eV": 0.45}, {"charges": "+1/0", "above_valence_band_eV": 1.86, "below_conduction_band_eV": 0.38}]}, "structure": {"cell": {"a": 6.797, "b": 8.027, "c": 6.567}, "sites": [["Hg", "4a", 0.0879, 0.1249, 0], ["Be", "4a", 0.0712, 0.6256, 0.0068], ["Se", "4a", 0.0536, 0.5962, 0.6653], ["Se", "4a", 0.1103, 0.1527, 0.5978]], "relaxed_in": "r²SCAN", "starting_structure": "a calculated one from the Alexandria database"}, "ground_state": {"method": "r²SCAN", "program": "our DFT code", "energy_above_hull_meV_per_atom": 30, "magnetic_order": "none"}, "notes_on_the_results": {"notes": ["As the Fermi level rises through the gap, the defect's charge goes from +2 to +1, then 0. (+2/+1) lies 1.79 eV above the valence-band top and 0.45 eV below the conduction-band bottom. (+1/0) lies 1.86 eV above the valence-band top and 0.38 eV below the conduction-band bottom. No negative state was found to be stable in the gap.", "Counting from the valence-band top, the study from r²SCAN's energies, in HSE06's gap of 1.9 eV, has (+2/+1) at 1.29 eV; (+1/0) unsettled at 1.70 eV. That puts (+2/+1) 0.63 eV below HSE06's conduction-band bottom. That study's energy at a charge of +1 isn't plain r²SCAN's, whose self-interaction tends to spread a carrier. The trapped electron's energy is taken from its orbital, as calculated in the same structure without that carrier. Not all of that study's levels are settled.", "At a charge of +2, it has 3 Se at 2.16 Å and 1 Be at 2.55 Å. At a charge of +1, with one unpaired electron and 74% of the atoms' spin on one Hg, two Se and one Be, it has 3 Se at 2.23 Å, 1 Hg at 2.35 Å and 1 Be at 2.71 Å. At a charge of 0, it has 1 Hg at 2.23 Å and 3 Se at 2.29 Å.", "With self-interaction taken out, the study in r²SCAN traps an electron 0.63 eV from the conduction-band bottom, at a charge of +1. Methods can differ by half an eV or more on such a carrier, even on one structure.", "No run was made at a negative charge, since the search stops where PBEsol shows no level of the defect's own for more electrons, so such a state isn't ruled out.", "The charge +1 is stable by only 0.04 eV, which is within this method's error, so it may not be stable at all."], "on_the_method": {"known_error": "This sort of defect wasn't checked systematically, but donors' levels deeper than 0.1 eV were 0.4 eV from measured ones on average, and anion vacancies' 0.2 eV."}}, "run_times": {"this_property": ["Our DFT code, r²SCAN DFPT permittivity and Born charges with their ground state (16 atoms, 72 k-points, further k-points of its own for the field's response): 77 s on 16 vCPUs (AMD EPYC).", "Our DFT code, RPA@r²SCAN dielectric matrix at one q-point with its ground state (16 atoms, 2 k-points, 1,495 empty bands, 150 eV screening cutoff): 49 s on 16 vCPUs (AMD EPYC).", "Our DFT code, DD-RSH-CAM single point (16 atoms, 54 k-points): 5.2 min on 16 vCPUs (AMD EPYC).", "Our DFT code, r²SCAN single point (16 atoms, 36 k-points): 16 s on 4 vCPUs (AMD EPYC).", "Our DFT code, HSE06 single point (16 atoms, 54 k-points): 5.3 min on 16 vCPUs (Intel Xeon).", "Our DFT code, r²SCAN single point with band energies (16 atoms, 54 k-points, bands at 4 k-points): 27 s on 4 vCPUs (AMD EPYC).", "Our DFT code, r²SCAN DFPT Γ-point phonons, permittivity and Born charges with their ground state (16 atoms, 72 k-points, further k-points of its own for the field's response): 3.0 min on 16 vCPUs (AMD EPYC).", "pydefect, finite-size charge corrections, 14 runs: 2 to 4 s each on 4 vCPUs (AMD EPYC), summing to 43 s.", "Its runs, timed or not, include those on the perfect crystal, and the semilocal search for the defect's structures."]}}